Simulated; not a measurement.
{"formula": "Ti5Ga4", "space_group": "P6_3/mcm", "property": "vacancy", "of": {"defect": "Ga vacancy", "site": ["Ga", "2b", 0, 0, 0], "charge": 0}, "method": {"name": "r²SCAN supercell, relaxed in a fixed cell", "program": "dft", "known_error": "In 25 pure metals the vacancy's energy was 0.3 eV from the measured one on average and up to 1.1 eV off; no alloy or metallic compound was checked, and of magnetic compounds only two oxides, whose O vacancies were 0.3 and 0.9 eV too high."}, "notes": ["It is in a ferromagnetic supercell of 54 atoms that repeats every 9.5 Å.", "In the compound the chemical potential of Ga is at most its element's, and wherever it is lower, the vacancy costs less by as much.", "An element's sites are numbered in the order in which the structure lists them.", "The remaining notes are on the crystal's structure and ground state.", "r²SCAN can give a metal moments that are too large, or that the real one lacks, and can choose the wrong order."], "caution": "The crystal's structure or ground state is in some doubt; see the notes after the results.", "structure": {"cell": {"a": 7.831, "c": 5.423}, "sites": [["Ti", "4d", "1/3", "2/3", 0], ["Ti", "6g", 0.2807, 0, 0.25], ["Ga", "2b", 0, 0, 0], ["Ga", "6g", 0.6196, 0, 0.25]], "relaxed_in": "r²SCAN", "starting_structure": "a measured one from the Crystallography Open Database"}, "values": {"formation_energy_with_its_atom_put_in_its_element_eV": 1.08, "the_same_with_no_atom_moved_eV": 1.28, "element_as": "α-Ga (space group Cmce)", "change_of_net_moment_muB": -1.9}, "ground_state": {"method": "r²SCAN", "program": "dft", "energy_above_hull_meV_per_atom": 18, "magnetic_order": "ferromagnetic", "kind_of_order_is_decided_in_this_method": false}, "notes_on_the_results": {"notes": ["Of the sites that DFT relaxed, the cheapest is Ga1.", "Relaxing moves the nearest atoms: 6 Ti by 0.15 Å inwards; 2 Ga by under 0.01 Å.", "A learned potential (PET-OMat) gave DFT its first guess, and found no other low minimum by pushing the atoms around this vacancy. A further site was relaxed only with that potential, which puts Ga2 higher, though it can misrank them.", "The remaining notes are on the crystal's structure and ground state.", "The magnetic order is undecided, since the lowest states are too close to rank with confidence."]}, "run_times": {"this_property": ["The learned potential PET-OMat, relaxations of a supercell with a vacancy (53 atoms, 2 defect positions): 42 s on 16 vCPUs (AMD EPYC).", "r²SCAN relaxation in a fixed cell, 2 runs (3×3×3 k-mesh, spin-polarised): 43 s (54 atoms, 4 steps) and 49 s (53 atoms, 5 steps) on 16 vCPUs (AMD EPYC).", "r²SCAN single point, 3 runs (spin-polarised): from 27 s (53 atoms, 3×3×3 k-mesh) to 1.8 min (53 atoms, 196 k-points) on 16 vCPUs (AMD EPYC), summing to 2.8 min.", "r²SCAN single point (18 atoms, 81 k-points, spin-polarised): 28 s on 4 vCPUs (AMD EPYC).", "Together these used 83 vCPU-minutes.", "Its runs, timed or not, include those on the perfect crystal, but not any shared ones behind its element's energy."]}}